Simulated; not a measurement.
{"formula": "Li2La2Ge3", "space_group": "Cmcm", "property": "Seebeck coefficient against doping and temperature", "of": {"carriers": "holes"}, "method": {"name": "Boltzmann equation at a constant relaxation time, on HSE06's bands with spin–orbit coupling, as our own script fitted them to its levels and r²SCAN's", "program": "The DFT code and BoltzTraP2 26.3.1", "known_error": "In our tests on five undoped semimetals at 300 K, it had the wrong sign in two, and missed the measured coefficients by 8 to 79 μV/K, while it gave another, Fe₂VAl, a false gap of about 1 eV. In later tests with the DFT code on ScAs and WSi₂, whose bands overlap by over 1 eV, it had the right signs, and missed their small coefficients by up to 7 μV/K. Our only test on a doped crystal whose bands overlap by over 0.1 eV in r²SCAN was Cu₃SbSe₄, which is really a semiconductor, and there it missed measured coefficients by up to 370 μV/K."}, "notes": ["BoltzTraP2 interpolated the bands from 650 k-points that symmetry leaves distinct, and misses further points near the edges by about 14 meV.", "Each mass is that of one parabolic band with as many holes and the same conductivity or Seebeck coefficient. Those are of the holes alone, and count the undoped crystal's own among them.", "The values without an axis are for grains of all orientations side by side.", "While one sign of carrier conducts, the coefficient depends on how the relaxation time changes with energy, and not on its length. The second set of values has scattering in proportion to the density of states, which in doped crystals missed measurements by more, nearly always falling short, and sometimes had the wrong sign. Among undoped semimetals it had the measured sign in CoSi, NbP, NbAs, TaAs and ScAs, but on r²SCAN's bands not in Fe₂VAl.", "Doping only moves the Fermi level in the static crystal's bands, which is crude at 10²¹ per cm³. Phonon drag and polarons are left out, and whether the crystal can be so doped or so heated isn't calculated."], "caution": "Some of these results are doubtful; see the notes after them.", "structure": {"cell": {"a": 4.548, "b": 19.033, "c": 7.036}, "sites": [["Li", "8f", 0, 0.1896, 0.0616], ["La", "4c", 0, 0.3399, 0.25], ["La", "4c", 0, 0.5523, 0.25], ["Ge", "4c", 0, 0.72, 0.25], ["Ge", "8f", 0, 0.0604, 0.5709]], "relaxed_in": "r²SCAN", "starting_structure": "a measured one from the Crystallography Open Database"}, "values": {"seebeck_coefficient_microvolt_per_K": null}, "ground_state": {"method": "r²SCAN", "program": "dft", "energy_above_hull_meV_per_atom": 0, "magnetic_order": "none"}, "notes_on_the_results": {"notes": ["The interpolation misses further points near the edges by about 14 meV, which is more than our check allows. So the figures are only a guide, and aren't counted as this crystal's values.", "The bands are r²SCAN's, corrected by a fit to HSE06's own levels at 54 k-points. Near the edges the fit misses a point that is left out of it by about 13 meV, on average.", "The bands have an overlap of 0.41 eV, against an overlap of 0.34 eV in r²SCAN with spin–orbit coupling. A narrow gap or an overlap can change much with the method, and these results with it. HSE06 places f bands only roughly, so these results would be unreliable if the narrow f bands of La lay near a band edge, which this calculation doesn't tell.", "Within 0.3 eV of their top, the valence bands have maxima at a point near k = (0.15, 0.01, 0) (2 valleys), at a point near k = (0, 0.69, 0.35) (4 valleys, 0.20 eV lower), at a point near k = (0, 0.02, 0.15) (2 valleys, 0.21 eV lower), at a point near k = (0, 0.57, 0) (2 valleys, 0.24 eV lower) and further off at other points. Here k is in the reciprocal axes of the conventional cell. Valleys with a barrier of under 15 meV between them count as one.", "If the real crystal has a gap, even HSE06 may leave it too narrow or closed, since the structure was relaxed without one, which can move the bonds that set it.", "The undoped crystal's own electrons and holes change the coefficient by 10 μV/K or more up to 10²⁰ per cm³ at 300 K, up to 10²¹ at 600 K and up to 10²¹ at 900 K, and the second set's often at heavier doping and lower temperature too. Those values, of which some even have their sign reversed, hang on the overlap, and on giving electrons and holes the same relaxation time.", "The undoped values hang on the overlap, and the coefficient above all on the assumption that electrons and holes have the same relaxation time. At 300, 600 and 900 K the two sets disagree even in its sign, so the bands alone don't settle it.", "The highest power factor is sought among the dopings of 10¹⁷ to 10²¹ per cm³ that give the coefficient the carriers' own sign, and leave the Fermi level within 0.5 eV of the overlap. At 900 K it is still rising at one of those limits. At 300, 600 and 900 K its coefficient is under 100 μV/K in size, so the carriers' own conduction of heat would leave a poor thermoelectric."]}, "run_times": {"this_property": ["r²SCAN+SOC single point with band energies, 12 runs (14 atoms, 162 k-points): from 21 s (bands at 12 k-points) to 67 s (bands at 85 k-points) on 16 vCPUs (AMD EPYC), summing to 10 min.", "Gaussian-process model of a hybrid's correction to the bands, 4 runs: 2 to 3 s each on 4 vCPUs (Intel Xeon), summing to 9 s.", "HSE06+SOC single point with band energies, 7 runs (14 atoms, 36 k-points, bands at 6 k-points, light settings): 96 s to 2.2 min each on 32 vCPUs (AMD EPYC), summing to 12 min.", "BoltzTraP2, band interpolation and Boltzmann transport (14 atoms, 11 bands, 650 irreducible k-points): 12 s on 4 vCPUs (Intel Xeon).", "BoltzTraP2, band interpolation and search for valleys (14 atoms, 11 bands, 650 irreducible k-points): 10 s on 4 vCPUs (Intel Xeon).", "Together these used 9.4 vCPU-hours."]}}